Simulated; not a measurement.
{"property": "adsorption energy", "adsorbate": "W(CO)6", "adsorbate_name": "hexacarbonyltungsten", "adsorbate_formula": "C6O6W", "surface": "bare NiAl(110)", "series": ["Adsorption of the metal carbonyls on bare NiAl(110), changing the metal", "Adsorption of compounds of W on bare NiAl(110), changing the ligands", "Adsorption of W(CO)6 on bare silicides and aluminides, changing the compound"], "definition": "The energy of the slab with one adsorbate, less those of the relaxed clean slab and the free adsorbate, so that a negative one means binding. It has no zero-point, thermal or spin–orbit term.", "method": "Plane-wave PAW DFT, with a dipole correction and Gaussian smearing of 0.2 eV, extrapolated to none. r²SCAN+rVV10 relaxed the slabs at a cutoff of 570 eV with a shifted 2×2 mesh, and their energies are single points with a Γ-centred 3×3 mesh. rev-vdW-DF2 and vdW-DF2 each relaxed the lowest structure and its references again, with no search of its own (so a looser form may be lower in it) and with the slab scaled to its own lattice, at 510 eV (570 for vdW-DF2). The free adsorbate is in a box, at Γ with 0.01 eV of smearing, relaxed from a conformer that the learned potential OrbMol chose. The DFT code's cutoffs are the middle of a smooth edge, and its single points have its search for lower electronic states. The slab's runs have no spin, and that with the adsorbate was tested for a magnetic state.", "slab": "The slab was cut from the bulk crystal, with 4 atomic layers. The lowest 2 are held at the bulk's places. Its cell has 32 Ni and 32 Al, and one adsorbate on one side, which is 1.08 per nm².", "search": "The learned potential PET-MAD with D3 and another learned potential proposed poses from 240 starts and 64 further moves. DFT took a few steps in 12 trials, and went on to relax 4. The search was for the whole molecule, and didn't look for its reactions, whose products may lie much lower. Starts were put in contact, so a barrier may lie between the gas and a structure here.", "known_errors": "Against 16 measured energies of NH₃ and small organic molecules on Cu, Ag, Au and Pt, r²SCAN+rVV10 failed our check. It missed them by 0.22 eV on average (31% of their mean), always binding too strongly, and changes between like cases by 0.22 eV (42%). The other methods' errors in the energies were 11% in rev-vdW-DF2, 34% in vdW-DF2 and 55% in RPBE (4 cases). None of those adsorbates had W. Against the RPA on its own structures, on Cu, Ru, Mo and TiN, r²SCAN+rVV10 bound molecules more strongly by 0.42 eV on average (44%, in 38 cases), and atoms and radicals by 0.45 eV (12%, in 17). rev-vdW-DF2 did so by 21% and 13%. In 70 random cases, two searches that were at least as thorough as this one differed by over 0.05 eV in five (by up to 1.2 eV, or about 50%), and in a sixth only one of them found a minimum with the molecule whole. So a lower structure is missed in a few per cent or more. In 25 cases, 1.3 to 2 times the area moved the energy by 0.02 eV on average (1%), and 0.19 at most. On ten metallic faces two more held layers moved CO's and O's energies by 0.06 eV on average (2%), and by 0.13 at most.", "adsorption_energy_eV": {"r²SCAN+rVV10": -0.96, "rev-vdW-DF2": -0.65, "vdW-DF2": 0.82}, "agreement": "The functionals disagree on the sign, which is negative only in r²SCAN+rVV10 and rev-vdW-DF2. They span 1.78 eV, or 185% of r²SCAN+rVV10's value.", "lower_product_from_another_start": {"about": "So in r²SCAN+rVV10 the whole adsorbate is at best metastable. The barrier to this wasn't calculated and may be high, and other products may lie lower.", "binding": "It is split into C5O5W (bonded to the surface's Al and Ni) and CO (bonded to the surface's Ni). Within the adsorbate 1 W–C bond opened.", "energy_from_the_same_zero_eV": {"r²SCAN+rVV10": -1.93, "rev-vdW-DF2": -1.57, "vdW-DF2": -0.48}}, "in_r²SCAN+rVV10": {"geometry": {"about": "A bond here is a distance within 0.4 Å of the sum of two covalent radii, or 0.3 Å with H.", "binding": "2 of its C are each bonded to 1 Ni of the surface; 2 of its O are each bonded to 1 Al of the surface.", "bonds_to_the_surface": {"adsorbate C (which had bonds to 1 O and 1 W) to surface Ni": {"ang": [1.82, 1.82], "bond_index_ICOBI": [0.56, 0.56]}, "adsorbate O (which had bonds to 1 C) to surface Al": {"ang": [1.96, 1.96], "bond_index_ICOBI": [0.31, 0.31]}}, "height_of_its_lowest_C_over_the_outermost_Al_and_Ni_ang": 1.69, "its_most_changed_bonds_free_and_adsorbed_ang": {"W–C": [[2.048, 2.198], [2.048, 2.197], [2.048, 2.008], [2.048, 2.009]], "C–O": [[1.142, 1.243], [1.142, 1.243], [1.142, 1.145], [1.142, 1.145]]}, "largest_move_in_the_slab_but_for_H_ang": {"Ni": 0.2}, "shortest_distance_to_its_periodic_images_ang": 4.76}, "parts_of_the_energy_eV": {"straining_the_slab": 0.5, "straining_the_adsorbate": 2.76, "between_its_periodic_images_without_the_slab": -0.02, "joining_the_two_in_those_shapes": -4.2}, "rVV10's_term_within_the_whole_eV": -0.77, "bader_charges_e": {"net_on_the_adsorbate's_atoms": -1.47, "at_its_closest_bonds_before_and_after": {"adsorbate C (which had bonds to 1 O and 1 W)": [0.9, 0.36], "surface Ni": [-1.81, -1.26], "adsorbate O (which had bonds to 1 C)": [-1.17, -1.32], "surface Al": [1.51, 1.91]}}, "dipole_of_the_free_adsorbate_debye": 0.0, "work_function_clean_and_covered_eV": [4.87, 4.77], "d_band_centre_of_the_clean_site_from_the_fermi_level_eV": {"Ni": -1.65}, "other_relaxed_structures": [{"binding": "2 of its C are each bonded to 1 Al and 1 Ni of the surface; 2 of its O are each bonded to 1 Al of the surface.", "closest_bonds": ["adsorbate C (which had bonds to 1 O and 1 W) to surface Ni, 1.79 Å", "adsorbate C (which had bonds to 1 O and 1 W) to surface Ni, 1.80 Å"], "energy_from_the_same_zero_eV": -0.82}, {"binding": "No atom of it is within bonding distance of the surface, and it has no ordinary hydrogen bond.", "energy_from_the_same_zero_eV": -0.39}], "structure": {"about": "In Å, from the slab's nearest atom, with z along the outward normal.", "cell_ang": [[11.43, 0.0, 0.0], [-5.715, 8.082, 0.0], [0.0, 0.0, 27.0]], "adsorbate": ["W 1.51 0.01 2.50", "C 2.85 0.18 4.00", "O 3.60 0.24 4.85", "C 0.18 -0.16 4.00", "O -0.58 -0.22 4.85", "C 1.97 -1.97 2.81", "O 2.22 -3.00 3.26", "C 1.06 2.00 2.82", "O 0.82 3.03 3.27", "C 3.35 0.82 1.61", "O 4.16 1.69 1.96", "C -0.33 -0.79 1.61", "O -1.14 -1.66 1.96"], "nearest_atoms_of_the_slab": ["Ni 0.00 0.00 0.00", "Ni 3.02 0.03 0.00", "Al 4.46 2.14 0.07", "Al -1.44 -2.11 0.07", "Al 1.55 -2.03 -0.04", "Al 1.47 2.06 -0.04", "Ni 5.86 0.01 -0.22", "Ni -2.84 0.02 -0.22", "Al 4.43 -2.04 -0.03", "Al -1.41 2.07 -0.03", "Ni 0.15 -4.01 -0.25", "Ni 2.87 4.04 -0.25", "Al 7.26 2.05 0.01", "Al -4.23 -2.02 0.01", "Ni 2.95 -4.01 -0.21", "Ni 0.07 4.04 -0.21", "Ni 2.96 2.02 -2.05", "Ni 0.06 -1.99 -2.05", "Al 4.37 0.02 -2.07", "Al -1.35 0.01 -2.07"]}}, "as_the_other_functionals_relaxed_it": {"rev-vdW-DF2": {"lattice_longer_by_percent": 0.8, "bond_from_its_C_to_Ni_ang": 1.84}, "vdW-DF2": {"lattice_longer_by_percent": 2.8, "bond_from_its_C_to_Ni_ang": 1.92}}, "orbital_levels_from_the_vacuum_eV": {"about": "An empty level within 1.2 eV of the vacuum is left out.", "r²SCAN+rVV10": {"free_adsorbate": {"highest_filled": -6.6, "lowest_empty": -2.74}}}, "runs_below": "They are those on the slab with its adsorbate, and any that ran out of memory. The references' had like inputs, and are left out with their warnings. The first steps were stopped after six on purpose, which the DFT code can call a failure.", "run_times": ["relaxations with a learned potential, and not DFT (77 atoms): 44 s on one shared H100.", "search for poses with the learned potential PET-MAD-S 1.6.0 and D3 (77 atoms): 857 s on 16 vCPUs (AMD EPYC).", "r²SCAN+rVV10 first steps from several poses in the DFT code, 4 runs (77 atoms): 277 to 1,304 s each on 8 vCPUs (AMD EPYC, Intel Xeon).", "r²SCAN+rVV10 relaxation, 4 runs (77 atoms): 44 to 191 s each on 8 vCPUs (AMD EPYC).", "r²SCAN+rVV10 single point (77 atoms): 537 s on 16 vCPUs (AMD EPYC).", "r²SCAN+rVV10 single point, 3 runs (77 atoms): 252 to 508 s each on 8 vCPUs (AMD EPYC, Intel Xeon).", "rev-vdW-DF2 relaxation, 2 runs (77 atoms): 234 to 311 s each on 8 vCPUs (AMD EPYC).", "rev-vdW-DF2 single point, 2 runs (77 atoms): 66 to 91 s each on 8 vCPUs (AMD EPYC).", "vdW-DF2 relaxation, 2 runs (77 atoms): 214 to 433 s each on 8 vCPUs (AMD EPYC, Intel Xeon).", "vdW-DF2 single point, 2 runs (77 atoms): 72 to 146 s each on 8 vCPUs (AMD EPYC, Intel Xeon)."]}